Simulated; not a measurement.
{"formula": "Ti5Sn", "space_group": "Cmmm", "property": "magnetic ground state among collinear orders", "method": {"name": "r²SCAN", "program": "dft", "known_error": "On metals with no moment on V to Ni or in an f shell in our tests, it told rightly whether a magnet has a net moment or is an antiferromagnet in 4 of 7, gave moments to 7 of 18 that have no magnetic order, and made weak magnets' moments several times too large. Its competing phases and elements may have used any of our builds. Put on one zero, their energies agreed within 0.13 meV per atom in nine of ten, but about one magnetic run in fifty ended in another state."}, "notes": ["The moments are spins alone, and a site's is that within a sphere whose radius is about 0.4 of its atom's shortest bond.", "A label such as Ti1 counts that element's sites, in the structure's order.", "The values with spin–orbit coupling rest on a further run, with no atom moved and the spins started along c. All the others leave it out.", "r²SCAN can give a metal moments that are too large, or that the real one lacks, and can choose the wrong order."], "caution": "Some of these results are doubtful; see the notes after them.", "values": {"magnetic_order": "antiferromagnetic", "kind_of_order_is_decided_in_this_method": true, "net_moment_μB_per_formula_unit": 0.0, "site_moments_μB": {"Ti1": [0.98, -0.98], "Ti2": [0.14, -0.14]}, "with_spin_orbit": {"sizes_of_spin_moments_μB": {"Ti": {"from": 0.0, "to": 0.99}}}, "without_it_on_the_same_k_points": {"sizes_of_spin_moments_μB": {"Ti": {"from": 0.0, "to": 0.99}}}, "list_of_orders": [{"order": "the ground state's order (spins opposed in half of the Ti1–Ti1 pairs at 4.04 Å and all at 6.90 Å)", "energy_meV_per_magnetic_atom": -39}, {"order": "spins opposed in half of the Ti1–Ti1 pairs at 4.04 Å and half at 6.90 Å", "energy_meV_per_magnetic_atom": -32}, {"order": "spins opposed in half of the Ti1–Ti1 pairs at 4.04 Å and none at 6.90 Å", "energy_meV_per_magnetic_atom": -25}, {"order": "parallel spins", "energy_meV_per_magnetic_atom": 0}, {"order": "spins opposed in all of the Ti1–Ti1 pairs at 4.04 Å and half at 6.90 Å", "energy_meV_per_magnetic_atom": 19.6}]}, "structure": {"cell": {"a": 4.063, "b": 13.186, "c": 4.02}, "sites": [["Ti", "2a", 0, 0, 0], ["Ti", "4i", 0, 0.3269, 0], ["Ti", "4j", 0, 0.1744, 0.5], ["Sn", "2c", 0.5, 0, 0.5]], "relaxed_in": "r²SCAN", "starting_structure": "a calculated one from the Alexandria database"}, "ground_state": {"method": "r²SCAN", "program": "dft", "energy_above_hull_meV_per_atom": 19}, "notes_on_the_results": {"notes": ["By their coarse meshes of k-points, the list's energies can be several meV off.", "Spins are opposed in all of the Ti1–Ti1 pairs at 4.02 Å and in none at 4.06 Å.", "This is the lowest state found from seven collinear starts. The list's distances and energies, per magnetic atom, are from rougher runs with fewer k-points, on the structure relaxed from parallel spins. With the two compared states relaxed and with the full k-points, this state lies 40 meV per magnetic atom below parallel spins. The list leaves out further states, from +1.7 up. The atoms that count as magnetic here are 1/5 of the Ti."]}}